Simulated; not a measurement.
{"material": "amorphous SiO₂/largely crystalline HfO₂ with an oxide layer of 75% Al and 25% Po", "family": "dipole layers between amorphous silica and largely crystalline hafnia", "design": {"dopant": "Po", "codopant": "Al", "share": 75}, "added_cations_1e14_per_cm2": {"Al": 5.44, "Po": 1.81}, "method": "Learned potentials made this structure. NEP89 quenched the two films, and PET-MAD relaxed them, and then, with every mass set to 25 u, melted the middle of the stack at 5000 K, held it at 3200 K for 4.5 ps, cooled it to 1400 K in 9 ps and then to 100 K, and relaxed it. r²SCAN at 500 eV (PAW, Γ point, dipole correction) then relaxed it for up to 12 steps, towards 0.12 eV/Å. Atoms tagged 0 stayed where the potentials put them, and those tagged 2 moved as one body. The undoped stacks' and crystalline oxides' values were calculated beforehand in the DFT code, with the same PAW files. A threshold shift is the vacuum step of a blank, which is the same stack with a layer of HfO₂, less this stack's.", "check_against_measurements": "This method missed its check: for six elements, differences between mean shifts were 0.32 V off, where 0.25 was allowed and predicting no change gives 0.44. That supports a large change's direction, and not its size. The other quantities are unchecked. Measured with Al alone, in other stacks: +40 mV for each 10¹⁴/cm² (Suarez-Segovia et al., IEEE Electron Device Letters), and +0.12 V for 0.56 nm of its oxide (Zheng et al., IEEE Transactions on Electron Devices, 2022). No measured shift was compared for Po.", "limits": "There is no silicon channel, gate metal or fixed charge, and the layer was put at the interface by hand. The potentials have no explicit long-range electrostatics. PET-MAD's energies favour large dipoles more than r²SCAN's do, so it probably exaggerates differences between layers. The slab's free faces can set its gap. The melt's height is fixed by an assumed volume for each oxide, which the added thickness mostly repeats.", "note": "This is one small glass. Its step scatters from glass to glass by 0.6 to 1.2 V, depending on the layer, so only the mean of many is a prediction. A state's shares are as the DFT code divides it among the atoms, and another division would give other shares.", "zero_of_the_shifts": "The blank only adds HfO₂ to HfO₂, which should shift nothing, yet its vacuum step lies 0.26 ± 0.05 V from that of the stack with no layer, for an unknown cause. So the zero of these shifts is unsure by about that much, and those from the blank were mostly more negative than the measured ones.", "threshold_shift_of_all_cells_V": {"mean": -0.368, "standard_error": 0.079, "cells": 126, "mean_from_the_stack_with_no_layer": -0.106}, "r2SCAN": {"vacuum_step_hafnia_less_silica_eV": -0.832, "slab_gap_eV": 3.288, "highest_filled_state_shares": {"O": 0.94, "Si": 0.0, "Hf": 0.05, "Al": 0.01, "Po": 0.0}, "lowest_empty_state_shares": {"O": 0.47, "Si": 0.02, "Hf": 0.04, "Al": 0.0, "Po": 0.46}, "threshold_shift_V": -0.858, "largest_force_left_eV_per_angstrom": 0.081, "dopants": {"Al": {"effective_coordination_number": 4.02, "oxygen_bond_angstrom": 1.752, "share_of_its_oxygens_on_Si": 0.38, "share_of_its_oxygens_on_Hf": 0.52}, "Po": {"effective_coordination_number": 3.79, "oxygen_bond_angstrom": 2.068, "share_of_its_oxygens_on_Si": 0.12, "share_of_its_oxygens_on_Hf": 0.62}}, "Si_O_Si_bridges": 41, "oxygens_on_one_Si": 14, "O_O_bonds": 0}, "structure_from_the_learned_potentials": {"cell_angstrom": [10.5, 10.5, 29.0], "elements": "O O O O O O O O O Si O O Si Si O Si Si Si O O O O O O O Si O O O O O Si O O O O O O O O O O Si Si Si O Si O O O Si O O O Si Si O O Si Si Si O Si O Si Si O O Si O Si Si O Hf O O O O O O O Hf Hf O O O Hf Hf O Hf O O O Hf Hf O Hf O O O Hf O O O O O O Hf O O O O Hf O O Hf O Hf Hf O O O O Hf O Hf O O O O O Hf O Hf Hf O Hf Hf O Hf O Hf O O O Al Al Po O O O O O O O O Al O O Al Po O Al Al O", "tags": "100100010010101110101101110110001101111000110010000000101110111110110000222121121221112121122211111112121211212221111122122112111222221221222122111111111111111111111", "positions_angstrom": [[1.831, 2.675, 10.298], [7.977, 2.748, 7.008], [0.426, 9.484, 7.59], [4.778, 6.442, 14.077], [2.584, 2.646, 5.88], [4.185, 0.449, 6.342], [9.515, 9.741, 5.404], [1.593, 5.747, 9.995], [2.039, 4.202, 7.907], [7.746, 1.691, 8.204], [0.801, 1.517, 12.341], [6.371, 1.012, 7.747], [1.92, 1.187, 9.61], [0.568, 9.525, 5.964], [5.397, 5.48, 11.346], [5.232, 4.814, 9.85], [1.611, 6.756, 11.27], [9.56, 9.828, 8.378], [2.162, 3.858, 17.769], [1.297, 8.131, 5.466], [6.959, 8.619, 9.95], [4.959, 3.162, 10.111], [8.597, 4.931, 5.766], [2.06, 8.242, 10.776], [7.514, 2.278, 9.695], [0.844, 2.989, 11.587], [0.085, 3.268, 6.378], [9.466, 5.85, 19.201], [8.386, 8.166, 12.081], [8.351, 9.051, 7.623], [9.152, 0.88, 8.208], [5.559, 10.349, 7.0], [4.938, 8.286, 16.193], [8.448, 6.4, 10.147], [2.138, 6.81, 7.642], [0.518, 0.442, 10.001], [9.488, 8.959, 9.783], [5.728, 0.519, 10.348], [5.457, 5.849, 17.177], [9.245, 4.48, 8.35], [2.243, 1.184, 8.033], [7.773, 6.522, 7.718], [8.334, 8.008, 10.502], [5.539, 5.291, 18.705], [9.147, 3.828, 6.842], [1.614, 5.299, 5.584], [2.581, 4.938, 13.304], [8.038, 7.598, 5.381], [1.598, 0.23, 5.631], [6.657, 4.666, 8.977], [1.607, 3.85, 6.388], [4.051, 5.562, 8.9], [10.165, 6.702, 6.746], [6.602, 9.758, 5.86], [6.053, 2.067, 10.576], [1.216, 6.734, 6.307], [0.221, 6.74, 12.009], [2.454, 8.449, 15.378], [5.63, 9.448, 9.8], [2.69, 1.112, 6.463], [5.242, 5.29, 13.026], [10.282, 5.944, 16.399], [10.457, 0.302, 11.574], [4.556, 8.725, 10.736], [3.147, 9.343, 11.183], [8.066, 5.465, 8.898], [4.015, 4.127, 13.152], [6.866, 2.506, 11.93], [8.619, 6.443, 6.345], [5.19, 9.317, 8.231], [2.451, 5.576, 8.655], [8.099, 9.102, 6.011], [5.544, 3.94, 21.802], [4.074, 7.441, 23.189], [2.778, 2.194, 23.564], [1.706, 5.593, 19.883], [5.22, 9.19, 23.615], [6.861, 5.541, 19.705], [2.741, 6.204, 12.296], [8.073, 3.942, 21.612], [8.11, 1.046, 17.674], [6.66, 5.69, 22.093], [1.41, 2.194, 22.089], [1.918, 2.389, 19.91], [4.184, 8.805, 18.739], [4.31, 5.881, 19.619], [1.411, 9.192, 22.087], [5.994, 2.051, 17.895], [10.472, 2.19, 23.616], [3.891, 10.054, 16.879], [6.924, 9.278, 20.06], [2.779, 9.195, 23.562], [2.777, 5.697, 23.563], [4.074, 0.44, 23.192], [8.518, 3.887, 19.456], [0.386, 1.634, 16.3], [3.072, 3.994, 19.552], [9.847, 3.395, 11.177], [10.275, 8.72, 16.925], [3.104, 0.545, 15.235], [3.477, 6.806, 15.697], [2.824, 7.442, 21.605], [9.397, 9.033, 19.39], [5.219, 5.69, 23.614], [3.674, 1.404, 17.812], [8.028, 5.693, 23.568], [6.917, 2.078, 19.865], [1.614, 1.763, 17.966], [0.294, 3.943, 21.803], [0.115, 0.619, 18.802], [0.295, 7.443, 21.802], [10.472, 9.192, 23.615], [9.325, 7.442, 23.195], [10.196, 8.104, 14.492], [7.802, 7.213, 15.623], [2.902, 7.421, 19.412], [1.873, 10.062, 17.389], [9.068, 2.42, 16.615], [4.073, 3.94, 23.193], [8.074, 0.442, 21.61], [6.934, 7.823, 18.082], [8.03, 2.194, 23.569], [8.075, 7.441, 21.61], [6.565, 2.684, 14.202], [1.493, 8.773, 19.804], [6.661, 2.192, 22.094], [5.809, 2.489, 15.987], [2.345, 5.4, 14.816], [9.46, 2.345, 20.191], [2.824, 0.443, 21.606], [5.546, 0.442, 21.802], [9.326, 0.441, 23.193], [0.295, 0.442, 21.798], [1.409, 5.694, 22.089], [0.673, 5.308, 17.942], [5.22, 2.191, 23.619], [6.662, 9.192, 22.092], [8.7, 0.658, 19.614], [5.548, 7.441, 21.801], [9.324, 3.942, 23.196], [8.029, 9.195, 23.567], [8.275, 7.463, 19.547], [2.821, 3.942, 21.608], [10.471, 5.692, 23.617], [5.361, 1.156, 13.506], [9.458, 7.351, 15.889], [6.368, 7.255, 16.483], [0.86, 9.725, 15.399], [8.918, 0.715, 11.556], [8.406, 2.414, 14.757], [6.534, 4.563, 13.638], [5.766, 0.002, 17.619], [3.194, 9.758, 12.757], [2.421, 6.689, 17.566], [10.112, 3.567, 18.012], [4.992, 3.726, 18.741], [0.45, 9.424, 18.526], [7.553, 3.561, 17.729], [0.335, 9.544, 12.443], [8.513, 2.345, 11.278], [3.396, 1.205, 13.378], [3.015, 0.279, 10.393], [5.908, 9.136, 18.685], [9.949, 8.07, 12.77], [1.453, 3.954, 12.704]]}, "structure_after_r2SCAN": {"cell_angstrom": [10.5, 10.5, 29.0], "elements": "O O O O O O O O O Si O O Si Si O Si Si Si O O O O O O O Si O O O O O Si O O O O O O O O O O Si Si Si O Si O O O Si O O O Si Si O O Si Si Si O Si O Si Si O O Si O Si Si O Hf O O O O O O O Hf Hf O O O Hf Hf O Hf O O O Hf Hf O Hf O O O Hf O O O O O O Hf O O O O Hf O O Hf O Hf Hf O O O O Hf O Hf O O O O O Hf O Hf Hf O Hf Hf O Hf O Hf O O O Al Al Po O O O O O O O O Al O O Al Po O Al Al O", "tags": "100100010010101110101101110110001101111000110010000000101110111110110000222121121221112121122211111112121211212221111122122112111222221221222122111111111111111111111", "positions_angstrom": [[1.775, 2.622, 10.276], [7.977, 2.748, 7.008], [0.426, 9.484, 7.59], [4.765, 6.291, 14.074], [2.584, 2.646, 5.88], [4.185, 0.449, 6.342], [9.515, 9.741, 5.404], [1.594, 5.694, 9.993], [2.039, 4.202, 7.907], [7.746, 1.691, 8.204], [0.751, 1.455, 12.309], [6.371, 1.012, 7.747], [1.89, 1.138, 9.599], [0.568, 9.525, 5.964], [5.406, 5.423, 11.339], [5.226, 4.794, 9.831], [1.57, 6.716, 11.25], [9.56, 9.828, 8.378], [2.088, 3.564, 17.693], [1.297, 8.131, 5.466], [6.942, 8.611, 9.928], [4.936, 3.143, 10.058], [8.597, 4.931, 5.766], [2.03, 8.192, 10.74], [7.488, 2.261, 9.693], [0.787, 2.927, 11.56], [0.085, 3.268, 6.378], [9.401, 5.552, 19.13], [8.328, 8.152, 12.073], [8.351, 9.051, 7.623], [9.152, 0.88, 8.208], [5.559, 10.349, 7.0], [4.93, 8.057, 16.15], [8.421, 6.391, 10.152], [2.138, 6.81, 7.642], [0.494, 0.373, 9.984], [9.469, 8.939, 9.778], [5.682, 0.498, 10.326], [5.363, 5.601, 17.076], [9.245, 4.48, 8.35], [2.243, 1.184, 8.033], [7.773, 6.522, 7.718], [8.307, 7.999, 10.494], [5.456, 5.015, 18.606], [9.147, 3.828, 6.842], [1.614, 5.299, 5.584], [2.562, 4.851, 13.257], [8.038, 7.598, 5.381], [1.598, 0.23, 5.631], [6.657, 4.666, 8.977], [1.607, 3.85, 6.388], [4.051, 5.562, 8.9], [10.165, 6.702, 6.746], [6.602, 9.758, 5.86], [6.011, 2.042, 10.544], [1.216, 6.734, 6.307], [0.143, 6.704, 11.905], [2.468, 8.252, 15.408], [5.608, 9.428, 9.801], [2.69, 1.112, 6.463], [5.239, 5.169, 13.005], [10.22, 5.665, 16.322], [10.409, 0.232, 11.557], [4.536, 8.69, 10.728], [3.115, 9.29, 11.158], [8.066, 5.465, 8.898], [3.982, 4.035, 13.039], [6.806, 2.444, 11.912], [8.619, 6.443, 6.345], [5.19, 9.317, 8.231], [2.451, 5.576, 8.655], [8.099, 9.102, 6.011], [5.453, 3.622, 21.711], [3.984, 7.122, 23.098], [2.688, 1.875, 23.474], [1.634, 5.283, 19.798], [5.13, 8.872, 23.524], [6.78, 5.248, 19.594], [2.661, 6.174, 12.319], [7.983, 3.623, 21.521], [8.014, 0.758, 17.571], [6.57, 5.372, 22.002], [1.319, 1.875, 21.999], [1.824, 2.09, 19.82], [4.113, 8.49, 18.661], [4.232, 5.593, 19.522], [1.32, 8.874, 21.996], [5.902, 1.764, 17.818], [10.381, 1.872, 23.525], [3.809, 9.79, 16.833], [6.828, 8.951, 19.959], [2.689, 8.877, 23.471], [2.687, 5.378, 23.472], [3.983, 0.122, 23.101], [8.441, 3.58, 19.377], [0.29, 1.298, 16.195], [2.996, 3.69, 19.473], [9.787, 3.343, 11.178], [10.227, 8.438, 16.865], [3.028, 0.351, 15.218], [3.456, 6.578, 15.725], [2.734, 7.124, 21.514], [9.318, 8.728, 19.324], [5.128, 5.371, 23.524], [3.604, 1.126, 17.787], [7.938, 5.375, 23.478], [6.822, 1.768, 19.763], [1.507, 1.48, 17.906], [0.203, 3.624, 21.712], [-0.002, 0.329, 18.705], [0.204, 7.124, 21.711], [10.382, 8.874, 23.524], [9.234, 7.123, 23.104], [10.187, 7.884, 14.442], [7.772, 6.938, 15.497], [2.823, 7.13, 19.358], [1.795, 9.808, 17.361], [8.981, 2.125, 16.53], [3.982, 3.621, 23.102], [7.984, 0.124, 21.519], [6.901, 7.524, 17.963], [7.94, 1.876, 23.479], [7.985, 7.122, 21.52], [6.474, 2.51, 14.162], [1.41, 8.476, 19.729], [6.571, 1.874, 22.004], [5.668, 2.244, 15.91], [2.338, 5.208, 14.795], [9.354, 2.03, 20.089], [2.733, 0.124, 21.515], [5.455, 0.124, 21.712], [9.236, 0.122, 23.102], [0.205, 0.124, 21.708], [1.319, 5.375, 21.998], [0.589, 5.013, 17.874], [5.13, 1.873, 23.528], [6.571, 8.873, 22.001], [8.588, 0.344, 19.523], [5.457, 7.123, 21.711], [9.233, 3.623, 23.105], [7.939, 8.876, 23.477], [8.197, 7.159, 19.467], [2.731, 3.624, 21.517], [10.381, 5.374, 23.526], [5.24, 1.039, 13.383], [9.426, 7.084, 15.8], [6.336, 6.981, 16.357], [0.83, 9.476, 15.39], [8.874, 0.658, 11.518], [8.308, 2.162, 14.666], [6.496, 4.408, 13.645], [5.686, -0.28, 17.563], [3.107, 9.679, 12.735], [2.327, 6.41, 17.514], [10.048, 3.253, 17.92], [4.92, 3.454, 18.638], [0.365, 9.136, 18.469], [7.483, 3.27, 17.635], [0.259, 9.488, 12.466], [8.459, 2.29, 11.296], [3.296, 1.079, 13.408], [2.983, 0.231, 10.382], [5.84, 8.811, 18.563], [9.888, 7.989, 12.745], [1.422, 3.881, 12.664]]}, "run_times": ["melt and quench of 2 cells with the learned potential PET-MAD, 64 runs (165 atoms): 3,810 to 7,407 s each on 4 vCPUs (AMD EPYC).", "r²SCAN relaxation, 127 runs (165 atoms): 298 to 1,766 s each on 16 vCPUs (AMD EPYC, Intel Xeon).", "HSE06 single point, 4 runs (165 atoms): 636 to 881 s each on 16 vCPUs (AMD EPYC, Intel Xeon)."]}